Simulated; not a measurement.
{"title": "The binding of Cl–N pairs in Ru", "host": {"structure": "hexagonal close-packed", "space_group": "P6_3/mmc (194)", "sites_in_the_supercell": 96, "its_shortest_side_Å": 10.8}, "method": "Plane-wave PAW DFT in VASP 6.6.1, at 0 K and with no zero-point energy, in one periodic supercell of the ideal crystal. The learned potential PET-MAD proposed starts, and r²SCAN relaxed them. PBEsol and RPBE are single points on those structures, scaled to each one's own volume, and might themselves prefer others. All three share r²SCAN's corrections for a denser k-mesh and for elastic images. Relaxations were at a fixed lattice, at 420 eV on a 3×3×2 shifted mesh. The pairs' began shaken, and any symmetry that they nearly ended with was then made exact. The guests' values are from final single points at 500 eV, on a 4×4×4 shifted mesh, with Gaussian smearing of 0.2 eV extrapolated to none. The denser mesh is 6×6×6 shifted, with r²SCAN's density held, so VASP warns of its stress and forces, which aren't used. The ratios of the host's axes are r²SCAN's in our DFT code, another code. The potential relaxed 40 placings of the pair, and r²SCAN 3 of those: the nearest few, and the potential's lowest. So a lower form, or a bound one further apart, can have been missed. Sites are compared without the correction for images, with a replaced atom going to the bulk. No run with a guest had spin.", "definitions": "A binding energy is the total energy of the two lone guests' cells, less that of the pair's cell and the perfect one, so it's positive where they attract. It's corrected for each cell's elastic energy with its periodic images, by point dipoles in an anisotropic continuum, from r²SCAN's stresses and stiffness in all three methods. Each guest is on the site that r²SCAN found lowest for it alone, of those listed as tried, and may shift in a pair. Only the lowest place of each sort is given, and another, such as a second kind of void, can lie within 0.03 eV. The host lacks only the atoms that the guests replace. No further vacancy, antisite or third guest takes part, and nothing precipitates, though any of those may lie far lower. Spins are collinear, with no spin–orbit coupling. A relaxation volume is that by which the free crystal would swell, and a moment is that in the atom's own sphere. A guest's neighbours are the host's atoms up to 0.35 Å beyond its nearest. A lone guest's offset of under 0.1 Å from its site may only be left from a shaken start.", "lab_check": "Pairs of a substitutional and an interstitial guest missed our mark against measurements. For O with Ti, V and Ta in Nb, r²SCAN binds too weakly by 0.19, 0.14 and 0.24 eV (27, 25 and 80%), so its mean error is 37% of their mean binding, where the mark was 30%. The signs and the order are right. Those measurements (Lauf and Altstetter, Acta Metall. 27, 1979) rest on a model of trapping in alloys of a few per cent. No other host, and no interstitial but O, was checked.", "known_errors": "The cell's size is probably the largest error. Going from 108 to 256 atoms moved r²SCAN's binding energy of the closest pair by 0.004 eV (2%) for Al–Al in Cu and 0.005 (10%) for Cu–Cu in Al, but by 0.08 (48%) for Ti–O in Al, whose greatest fell by 0.06 (60%). So one of under about 0.1 eV may be the cell's, even where the methods agree. Relaxing at the coarser settings can leave 0.02 eV, which is 20% of a weak binding of 0.1 eV. In five cases, denser meshes moved r²SCAN's by up to 0.024 eV (at most 14% of a case's largest), and the other two methods', with the shared correction, by up to 0.04 (at most 42%). In two, a higher cutoff with harder datasets moved them by up to 0.008 eV (5%). Those tests moved a lone guest's relaxation volume by up to 1.3 Å³ (20%). A harder search with the same potential, from another seed, found no lower pair in 6 of 6 cases. All these tests were in Al or Cu, but for one of the self-consistent mesh in Mo. Halving the smearing moves a binding energy by 0.005 eV on average (5% of a weak one), and by up to 0.025. No second code has repeated these values.", "host's_volume_per_atom_Å³": {"r²SCAN": 13.56, "PBEsol": 13.33, "RPBE": 13.97}, "lone_guests_in_r²SCAN": {"Cl": {"site": "off-centre in a vacancy of Ru", "other_sites_tried_eV_above_it": {"between the sites": 3.17}, "neighbours_Å": "3 Ru at 2.30", "off_its_site_Å": 0.55, "Bader_charge": -0.47, "relaxation_volume_Å³": 4.3, "principal_elastic_dipoles_eV": [8.0, 8.0, 11.4]}, "N": {"site": "between the sites", "other_sites_tried_eV_above_it": {"off-centre in a vacancy of Ru": 1.57}, "neighbours_Å": "6 Ru at 2.01", "Bader_charge": -1.09, "relaxation_volume_Å³": 8.1, "principal_elastic_dipoles_eV": [17.0, 17.0, 17.0]}}, "pairs": [{"distance_Å": 2.5, "binding_energy_eV": {"r²SCAN": 1.074, "PBEsol": 1.04, "RPBE": 0.972}, "of_which_the_corrections_eV": {"for_images": 0.016, "to_the_densest_mesh": -0.036}, "r²SCAN": {"shared_neighbours": 0, "change_in_relaxation_volume_Å³": -1.2, "host's_largest_move_Å": 0.17, "Cl": {"neighbours_Å": "1 Ru at 2.20, 2 Ru at 2.37", "off_its_site_Å": 0.63, "Bader_charge": -0.46}, "N": {"neighbours_Å": "1 Ru at 1.96, 2 Ru at 1.99, 2 Ru at 2.01", "Bader_charge": -1.03}}}, {"distance_Å": 3.52, "binding_energy_eV": {"r²SCAN": 0.307, "PBEsol": 0.293, "RPBE": 0.275}, "of_which_the_corrections_eV": {"for_images": 0.029, "to_the_densest_mesh": -0.037}, "r²SCAN": {"shared_neighbours": 0, "change_in_relaxation_volume_Å³": -0.3, "host's_largest_move_Å": 0.15, "Cl": {"neighbours_Å": "2 Ru at 2.29, 1 Ru at 2.33", "off_its_site_Å": 0.56, "Bader_charge": -0.48}, "N": {"neighbours_Å": "1 Ru at 1.97, 2 Ru at 1.99, 2 Ru at 2.03, 1 Ru at 2.05", "Bader_charge": -1.1}}}, {"distance_Å": 4.41, "binding_energy_eV": {"r²SCAN": 0.109, "PBEsol": 0.081, "RPBE": 0.05}, "of_which_the_corrections_eV": {"for_images": 0.018, "to_the_densest_mesh": -0.06}, "r²SCAN": {"shared_neighbours": 1, "change_in_relaxation_volume_Å³": -1.2, "host's_largest_move_Å": 0.53, "Cl": {"neighbours_Å": "2 Ru at 2.30, 1 Ru at 2.38, 1 Ru at 2.62", "off_its_site_Å": 0.53, "Bader_charge": -0.5}, "N": {"neighbours_Å": "1 Ru at 1.85, 2 Ru at 2.01, 2 Ru at 2.04", "Bader_charge": -1.01}}}], "greatest_binding_energy_of_these_eV": {"r²SCAN": 1.074, "PBEsol": 1.04, "RPBE": 0.972}, "the_methods'_agreement": {"the_closest_form": "attracts in r²SCAN, PBEsol and RPBE", "each_method's_lowest_form": "attracts in r²SCAN, PBEsol and RPBE", "methods_that_prefer_another_form_than_r²SCAN's_by_over_0.02_eV": "none"}, "pairing_constant": {"about": "The number of pairs over the product of the lone guests' numbers, all three counted per host atom, in a dilute solution at equilibrium. It's summed over the listed forms that bind, each by its number of orientations, and has no vibrational or magnetic entropy, so it's good only to an order of magnitude at best. It's less sure where a lone guest rattles on its site, as F does in Cu, whose 24 orientations could as well count as one. The guests may not move fast enough to reach it.", "log10_at_100_°C": {"r²SCAN": 15.0, "PBEsol": 14.5, "RPBE": 13.6}, "log10_at_400_°C": {"r²SCAN": 8.5, "PBEsol": 8.3, "RPBE": 7.8}}, "atoms_near_r²SCAN's_lowest_pair_Å": "Cl 0.00 0.00 0.00; N 0.00 -1.85 1.67; Ru 0.00 -3.51 2.72; Ru 1.45 -1.01 2.74; Ru -1.45 -1.01 2.74; Ru 1.45 -2.68 0.56; Ru -1.45 -2.68 0.56; Ru 0.00 1.42 -1.67; Ru 1.40 -1.07 -1.58; Ru -1.40 -1.07 -1.58; Ru -1.39 2.12 0.58; Ru 1.39 2.12 0.58; Ru 2.80 -0.25 0.56; Ru -2.80 -0.25 0.56; Ru 0.00 1.31 2.74; Ru 2.75 -3.43 2.73; Ru -2.75 -3.43 2.73; Ru 0.00 -5.00 0.54; Ru 2.72 1.30 -1.57; Ru -2.72 1.30 -1.57", "doubts": ["Some of these results are doubtful; see the notes after them."], "notes_on_the_results": {"doubts": ["Alone, Cl is in effect an interstitial bound to a vacancy, so part of a binding may be to the vacancy.", "r²SCAN's binding energy is still +0.11 eV in the farthest form, so further shells, and the guests' periodic images, may matter too.", "At 4.41 Å, the correction to the densest mesh is over half the size of r²SCAN's binding energy, and a denser one could change it again. The methods share that correction, so their agreement doesn't test it."]}, "run_times": ["a reference's energy against its size, by r²SCAN in VASP (2 atoms): 155 s on 32 vCPUs (AMD EPYC).", "a reference's energy against its size, by PBEsol in VASP (2 atoms): 89 s on 32 vCPUs (AMD EPYC).", "a reference's energy against its size, by RPBE in VASP (2 atoms): 108 s on 32 vCPUs (AMD EPYC).", "a relaxation by r²SCAN at the quick settings, in VASP, 14 runs (96 to 97 atoms): 1,445 to 8,852 s each on 32 vCPUs (AMD EPYC, Intel Xeon).", "the strained host, for its stiffness, by r²SCAN in VASP, 6 runs (2 atoms): 556 to 1,048 s each on 32 vCPUs (AMD EPYC).", "tests of the perfect cell for a distortion and a moment, by r²SCAN in VASP (96 atoms): 9,716 s on 32 vCPUs (AMD EPYC).", "a single point by r²SCAN at the final settings, and on a denser mesh with its density held, in VASP, 10 runs (96 to 97 atoms): 3,506 to 21,511 s each on 32 vCPUs (AMD EPYC, Intel Xeon).", "a search with the learned potential PET-MAD, 9 runs: 22 to 162 s each on 8 vCPUs (AMD EPYC, Intel Xeon).", "a single point by PBEsol at the final settings, in VASP, 6 runs (96 to 97 atoms): 826 to 3,105 s each on 32 vCPUs (AMD EPYC, Intel Xeon).", "a single point by RPBE at the final settings, in VASP, 6 runs (96 to 97 atoms): 623 to 4,229 s each on 32 vCPUs (AMD EPYC, Intel Xeon)."]}